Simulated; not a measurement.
{"formula": "CsBF4", "space_group": "Pnma", "property": "point defect", "of": {"defect": "interstitial H"}, "method": {"name": "DD-RSH-CAM supercell at one k-point, with the atoms held where r²SCAN left them after a search in PBEsol, and corrected for its size", "program": "VASP 6.6.1, with our DFT code for the band gap and the permittivities, and pydefect 0.10.1 for the correction", "known_error": "Hydrogen's levels were 0.13 eV from measured ones on average in eight semiconductors, though in wide gaps it came out deep where a shallow state is also seen."}, "notes": ["Charges from +1 to −1 were calculated, in a supercell of 48 atoms whose images lie 9.5 Å apart. There, at one mean-value k-point, away from Γ, VASP relaxed eleven defect structures with PBEsol, and then, with r²SCAN, the best at each charge that the defect held. A relaxation stops, often at its first step in the second functional, once it is predicted to gain under 4 meV more in the first or 8 meV in the second, and that gain is counted. One that runs out of steps may have up to 50 meV left. The size correction (after Kumagai and Oba) uses a static permittivity of 4.2 to 5.4 by axis.", "Only its likeliest places were calculated, so a lower one may have been missed. Only the nearest neighbours are listed, so longer bonds may be left out.", "In our tests on seven alkali halides, DD-RSH-CAM's gap was within 0.45 eV of the measured one in five, and 0.8 and 1.3 eV too wide in the two fluorides. So this gap may be too wide, and levels may lie nearer one edge or both than is given.", "The remaining notes are on the crystal's structure and ground state.", "The gap of a halide in r²SCAN is typically 25 to 35% too narrow, by our tests."], "caution": "Some of these results are doubtful; see the notes after them.", "structure": {"cell": {"a": 9.73, "b": 5.702, "c": 7.653}, "sites": [["Cs", "4c", 0.1967, 0.25, 0.1559], ["B", "4c", 0.0406, 0.25, 0.7047], ["F", "4c", 0.1237, 0.25, 0.556], ["F", "4c", 0.4013, 0.25, 0.8405], ["F", "8d", 0.0693, 0.0494, 0.806]], "relaxed_in": "r²SCAN", "starting_structure": "a measured one from the Crystallography Open Database"}, "values": {"host_band_gap_eV": 14.92, "stable_charges": [1, -1], "transition_levels": [{"charges": "+1/-1", "above_valence_band_eV": 10.06, "below_conduction_band_eV": 4.86}]}, "ground_state": {"method": "r²SCAN", "program": "our DFT code", "energy_above_hull_meV_per_atom": 0, "magnetic_order": "none"}, "notes_on_the_results": {"notes": ["VASP then ran DD-RSH-CAM on three of the defect's structures and on the perfect cell, with the atoms held. Those are the states that were stable in r²SCAN or might become so, and the hybrid hasn't tested any other charge. The valence-band top is the perfect cell's highest level, moved by r²SCAN's step from its k-point to the true top, and the gap of 14.9 eV is DD-RSH-CAM's by our DFT code. DD-RSH-CAM's share of exact exchange falls from 100% at short range to 53% at long range, which is the inverse of the crystal's electronic permittivity, and is half way between at 0.3 Å.", "As the Fermi level rises through the gap, the defect's charge goes from +1 to −1. (+1/−1) lies 10.06 eV above the valence-band top and 4.86 eV below the conduction-band bottom. It takes more than one electron at once (negative U), and there the charge 0 lies 0.14 eV higher.", "Counting from the valence-band top, the study from r²SCAN's energies, in HSE06's gap of 10.0 eV, has (+1/−1) at 6.34 eV. That puts (+1/−1) 3.69 eV below HSE06's conduction-band bottom.", "At a charge of +1, it has 2 F at 1.15 Å. At a charge of −1, it has 1 B at 1.20 Å, and one F atom has moved 1.3 Å away from it.", "At a charge of −1, DD-RSH-CAM leaves a force of 1.4 eV/Å, net of any in the perfect cell, on an atom, so that state might gain up to some tenths of an eV by relaxing.", "At a charge of +1 at least one starting structure didn't settle, or rearranged the whole cell, and is left out.", "The remaining notes are on the crystal's structure and ground state.", "Learned potentials relaxed some other structures of this formula and put them higher, and DFT didn't calculate them, so one may still be lower."]}, "run_times": {"this_property": ["Our DFT code, r²SCAN DFPT permittivity and Born charges with their ground state (24 atoms, 24 k-points, further k-points of its own for the field's response): 13 s on 16 vCPUs (AMD EPYC).", "Our DFT code, RPA@r²SCAN dielectric matrix at one q-point with its ground state (24 atoms, 2 k-points, 1,771 empty bands, 150 eV screening cutoff): 84 s on 16 vCPUs (Intel Xeon).", "Our DFT code, DD-RSH-CAM single point (24 atoms, 18 k-points): 85 s on 16 vCPUs (Intel Xeon).", "Our DFT code, r²SCAN single point (24 atoms, 24 k-points): 24 s on 4 vCPUs (Intel Xeon).", "Our DFT code, HSE06 single point (24 atoms, 18 k-points): 45 s on 16 vCPUs (AMD EPYC).", "Our DFT code, r²SCAN single point with band energies (24 atoms, 54 k-points, bands at 4 k-points): 34 s on 4 vCPUs (Intel Xeon).", "Our DFT code, r²SCAN DFPT Γ-point phonons, permittivity and Born charges with their ground state (24 atoms, 24 k-points, further k-points of its own for the field's response): 32 s on 16 vCPUs (AMD EPYC).", "pydefect, finite-size charge corrections, 14 runs: 2 to 3 s each on 4 vCPUs, summing to 29 s.", "Its runs, timed or not, include those on the perfect crystal, and the semilocal search for the defect's structures."]}}